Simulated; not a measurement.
{"formula": "Ti8Ge2Sb", "space_group": "C2/m", "property": "orbital make-up of the electronic states", "method": {"name": "r²SCAN, with Löwdin's projections of the states", "program": "our DFT code", "known_error": "In our tests on 61 crystals, our DFT code and VASP agreed within 0.05 eV on a centre and 1 point on a share nine times in ten, but another choice of orbitals often changes a share by 10 to 60% of itself, and typically moves a centre by 0.1 eV, or by 0.3 for an early metal's d and 0.7 for a metal's p."}, "notes": ["Our DFT code projects the states on free atoms' orbitals, made orthogonal by Löwdin's method, and our own script averages over energy, so counts and shares are approximate.", "A shell's centre is the mean energy of the middle 80% of its filled states, over all its element's atoms, and its marks are the means around their 10% and 90% points. Its count includes its share of the bonds, so a formally empty shell has one too.", "Energies are from the Fermi level, and states are counted down to −17 eV. A shell may have gaps between its marks, so its centre is a mean and needn't be a level. Weight in a distant band can pull a mark far out, and the centre too.", "Densities of states are of both spins, and are converged to about 5%, except beside narrow peaks and in dips. Those at the Fermi level are averaged over about 0.1 eV, so beside a steep edge they take in its tail.", "The rest of the states lies in shells that aren't named, such as most elements' outer s, or in no orbital, as between the atoms. Most metals' empty p shells aren't projected on, so their neighbours' counts and shares take in part of that weight.", "These states are calculated without spin–orbit coupling, which would split Sb 5p.", "The remaining notes are on the crystal's structure and ground state.", "r²SCAN can give a metal moments that are too large, or that the real one lacks, and can choose the wrong order."], "values": {"filled_shells": {"Ti 3d": {"electrons_per_atom": 3.0, "centre_eV": -1.44, "lower_mark_eV": -4.0, "upper_mark_eV": -0.3}, "Ge 4s": {"electrons_per_atom": 1.4, "centre_eV": -9.34, "lower_mark_eV": -9.9, "upper_mark_eV": -6.9}, "Ge 4p": {"electrons_per_atom": 3.3, "centre_eV": -3.27, "lower_mark_eV": -4.9, "upper_mark_eV": -1.6}, "Sb 5s": {"electrons_per_atom": 1.5, "centre_eV": -10.71, "lower_mark_eV": -11.2, "upper_mark_eV": -8.2}, "Sb 5p": {"electrons_per_atom": 3.8, "centre_eV": -4.17, "lower_mark_eV": -5.4, "upper_mark_eV": -2.2}}, "states_at_the_fermi_level_per_eV_per_atom": 0.77, "mean_states_per_eV_per_atom_in_ranges_from_the_fermi_level": {"−1.5 to 0 eV": 1.08, "−0.3 to 0 eV": 0.69, "0 to 0.3 eV": 0.84, "0 to 1.5 eV": 0.99}, "shares_at_the_fermi_level_percent": {"Ti 3d": 89, "Ge 4p": 3, "Sb 5p": 1, "the rest": 7}, "states_at_the_fermi_level_per_eV_per_atom_of_its_element": {"Ti 3d": 0.94, "Ge 4s": 0.014, "Ge 4p": 0.11, "Sb 5s": 0.006, "Sb 5p": 0.062}}, "structure": {"cell": {"a": 13.959, "b": 4.365, "c": 6.948, "beta": 118.75}, "sites": [["Ti", "4i", 0.0931, 0, 0.454], ["Ti", "4i", 0.1802, 0, 0.9053], ["Ti", "4i", 0.3365, 0, 0.7633], ["Ti", "4i", 0.4681, 0, 0.256], ["Ge", "4i", 0.3012, 0, 0.3439], ["Sb", "2a", 0, 0, 0]], "relaxed_in": "r²SCAN", "starting_structure": "a calculated one from the Alexandria database"}, "ground_state": {"method": "r²SCAN", "program": "our DFT code", "energy_above_hull_meV_per_atom": 76, "magnetic_order": "antiferromagnetic"}, "notes_on_the_results": {"notes": ["Within 1.5 eV of the Fermi level the density of states, per eV and atom and averaged over about 0.1 eV, is highest (1.47) at −0.85 eV. It stays above half of that from −1.63 to −0.38 eV, which reaches beyond those 1.5 eV. Within 1.5 eV of the Fermi level it is lowest (0.62) at −0.25 eV."]}, "run_times": {"this_property": ["Our DFT code, r²SCAN single point with density of states (22 atoms, 120 k-points, 900-point k-mesh for the density of states, spin-polarised): 4.5 min on 16 vCPUs (AMD EPYC)."]}}